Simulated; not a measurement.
{"step": "CH3CHCH* → CH3CCH* + H*", "face": "Ti₅Si₃(0001)", "about": "Part of a network of reactions for the thermal atomic layer deposition of Ti5Si3 on itself. The slab was cut from the crystal at rev-vdW-DF2's lattice (a = 7.444, c = 5.105 Å), and is 7.7 Å thick, with its lowest 53% of atoms held and Si and Ti outermost. In rev-vdW-DF2 it had the lowest surface energy of 13 endings of 3 low-index faces that aren't polar, each in its smallest cell, at chemical potentials midway between those of the film's equilibria with its two neighbouring solids. It's a magnet in rev-vdW-DF2, with up to 0.3 μB on an atom, and the learned potentials that proposed its structures take no spin. In rev-vdW-DF2's tests of this slab with Cl, CO and an adatom, a finer k-mesh than the energies' moved an energy of adsorption by up to 0.005 eV (0.2%), and more held layers by 0.08 eV (3.8%), where the percentages are of those energies' mean size. The moments lie in the slab's held underside, and the calculated crystal has none. They vary by a few μB a cell with the method and the k-mesh, at little cost in energy. r²SCAN+rVV10 would make the clean slab a stronger magnet, and 10 meV an atom lower than without spin, but that state isn't used.", "method": "Plane-wave PAW DFT in our DFT code. rev-vdW-DF2 made the structures and vibrations, from starts that learned potentials proposed, and r²SCAN+rVV10, optB88-vdW and RPBE are single points on those structures. optB88-vdW is close kin to rev-vdW-DF2, so their agreement shows little, and RPBE has no dispersion, so it binds large fragments too weakly. A star marks what is adsorbed. Each fragment is alone in its cell on a clean face, where a film that grows is crowded and rough. Energies are electronic, with no zero-point energy unless they say so. The slab is Ti54Si36, with its lowest 48 atoms held, in a cell of 1.44 nm² by 25 Å, with a dipole correction. Its k-mesh is 2×2 shifted for structures and 3×3 shifted for energies, which are extrapolated from a Gaussian smearing of 0.2 eV. Each energy had a search for lower electronic states. rev-vdW-DF2's also tested for a magnet, and the other methods have spin only where it found one. Wavenumbers are with the slab held still, so by the reduced mass the stretch of a bond to one of its atoms is too low, by up to about half where that atom is much the lighter. Reactants and products are each at their lowest found, and apart, from runs that aren't among those timed here. Atoms count as bonded within 1.22 times the sum of their covalent radii plus 0.1 Å, and hollows of different stacking aren't told apart.", "search": "The learned potential PET-MAD began 18 scans and 40 guesses with the bonds half made, and refined the lowest, which it also tried at 24 other places. Another learned potential climbed from 32 copies of the lowest tops. DFT tried 3 of the lowest paths, and a lower one may exist. Moves between sites and conformers are taken to be faster than the step. One calculator jumped between all these structures, which is the likely cause of any warning on its trajectory's energy.", "known_errors": ["Against 15 barriers of small molecules on Ru, Rh, Ir and NiAl, derived from measurements (three are those of functionals that match molecular beams, one of them RPBE), the mean absolute error was 0.41 eV (46% of the mean size) in rev-vdW-DF2, 0.50 (55%) in r²SCAN+rVV10, 0.35 (39%) in optB88-vdW and 0.16 (18%) in RPBE. On average rev-vdW-DF2 put the 7 from the gas 0.56 eV (77%) too low, the 5 splittings on the surface 0.29 eV (31%) too low and the 3 recombinations 0.28 eV (22%) too high. In rev-vdW-DF2, 29 differences between them of over 0.2 eV (0.87 on average) were 58% off, and 86% had the right sign. So rev-vdW-DF2 missed our pass mark (0.2 eV and 25%, with differences under 50% off and 85% right in sign). RPBE met it. Trends between faces are barely tested. No measured case had a halogen, a precursor or a large ligand, or was on Mo or a silicide.", "A random 162 steps were searched again on PET-MAD alone, about three times as hard and from another seed. In rev-vdW-DF2 its top was over 0.1 eV lower (about 14% of a typical barrier) in 24, and that much higher in 11. Only 10 of the lower ones were converged saddles that lead to the products, and those were at most 0.5 eV lower.", "As a test of the program alone, VASP made r²SCAN+rVV10 single points on the same structures for 1099 steps of smaller fragments without spin. Its barriers differed from our DFT code's by a mean 0.004 eV (0.6% of their mean size), and by at most 0.03."], "outcome": "On the lowest proposed path DFT found no saddle, and its start relaxed straight to the products. The top is no stationary point: DFT relaxed it with its reacting coordinates held where PET-MAD's path was highest, and with springs on any other bond within the adsorbate that was about to part.", "top_above_the_reactants_eV": {"rev-vdW-DF2": 0.0, "r²SCAN+rVV10": -0.03, "optB88-vdW": 0.02, "RPBE": 0.02, "range": "0.05 eV, of values near zero (0.05 eV without RPBE)"}, "reaction_energy_eV": {"rev-vdW-DF2": -1.97, "r²SCAN+rVV10": -2.11, "optB88-vdW": -1.97, "RPBE": -1.85, "range": "0.26 eV, 13% of their mean size (0.14 eV without RPBE)", "signs": "agree"}, "rates": {"about": "By transition-state theory, at kT/h over the highest in free energy of the top and the two sides, with no tunnelling, diffusion or count of equivalent paths. Where two fragments meet, a constant is per site, and is to be multiplied by both coverages. The adsorbate's atoms vibrate harmonically on a rigid slab, with imaginary modes and those under 50 cm⁻¹ raised to that, which understates the entropy of what is loosely bound.", "°C": [200, 300, 400], "forward": {"rev-vdW-DF2_zero_point_change_to_the_top_eV": -0.04, "rev-vdW-DF2_prefactor_over_the_top_at_300_°C_per_s": "1.4e+12", "log10_rate_constant_per_s": {"rev-vdW-DF2": [12.5, 12.5, 12.4], "r²SCAN+rVV10": [12.8, 12.7, 12.6], "optB88-vdW": [12.3, 12.3, 12.3], "RPBE": [12.3, 12.3, 12.3], "range": [0.5, 0.4, 0.3], "range_without_RPBE": [0.5, 0.4, 0.3]}}, "backward": {"rev-vdW-DF2_zero_point_change_to_the_top_eV": 0.01, "rev-vdW-DF2_prefactor_over_the_top_at_300_°C_per_s": "7.2e+12", "log10_rate_constant_per_s": {"rev-vdW-DF2": [-8.3, -4.5, -1.9], "r²SCAN+rVV10": [-9.5, -5.6, -2.8], "optB88-vdW": [-8.4, -4.7, -2.0], "RPBE": [-7.2, -3.7, -1.2], "range": [2.3, 1.9, 1.6], "range_without_RPBE": [1.2, 1.1, 0.9]}}}, "in_rev-vdW-DF2": {"apart": {"CH3CHCH*": "C to 3 Ti; C to 1 Si and 2 Ti; H to 1 Ti", "CH3CCH*": "C to 1 Si and 2 Ti; C to 3 Ti; C to 1 Ti", "H*": "H to 3 Ti"}, "along_the_path": {"top": {"eV_against_the_top_on_the_structures_mesh": 0.0, "parting_C3–H4_Å": 1.31, "bonded": "C to 1 Si and 2 Ti; C to 3 Ti; H to 2 Ti"}, "after": {"eV_against_the_top_on_the_structures_mesh": -0.54, "parting_C3–H4_Å": 2.54, "bonded": "C to 1 Si and 2 Ti; C to 3 Ti; H to 1 Si and 1 Ti; C to 1 Ti"}}, "at_the_top": {"bonds_to_the_slab_Å": {"C1–Si(s)": [1.94], "C1–Ti(s)": [2.25, 2.28], "C3–Ti(s)": [2.24, 2.25, 2.34], "H4–Ti(s)": [1.86, 1.98]}, "own_bonds_Å": {"C1–H2": 1.1, "C1–C3": 1.44, "C3–H4": 1.31, "C3–C5": 1.53, "C5–H6": 1.1, "C5–H7": 1.1, "C5–H8": 1.11}, "bader_charge_e": -1.63, "bader_charges_e": {"C1": -0.98, "H2": 0.04, "C3": -0.56, "H4": -0.17, "C5": 0.01, "H6": 0.02, "H7": 0.03, "H8": -0.02}, "work_function_eV": {"clean": 4.54, "with_it": 4.17}, "d_band_centre_of_the_bonded_atoms_when_clean_eV": 0.95, "moment_of_the_cell_μB": {"clean": 2.07, "with_it": 1.4}, "largest_move_of_a_slab_atom_Å": 0.24, "wavenumbers_cm-1": "116 149 243 283 318 351 416 587 721 845 921 953 1008 1064 1157 1213 1364 1395 1435 1535 2845 2947 2965 3016", "structure_Å": "C1 0.00 0.00 1.32; H2 0.02 0.44 2.33; C3 0.01 -1.44 1.23; H4 -1.13 -1.99 0.91; C5 0.27 -2.27 2.48; H6 -0.50 -2.11 3.25; H7 1.26 -2.02 2.90; H8 0.29 -3.36 2.27; Ti(s) -1.67 -0.55 -0.12; Ti(s) 1.57 -0.60 -0.17; Si(s) -0.02 1.39 -0.03; Ti(s) 0.02 -3.14 -0.23"}}, "notes": ["Another path has a saddle in rev-vdW-DF2, at +0.32 eV from this top."], "doubts": ["Some of these results are doubtful; see the notes after them."], "notes_on_the_results": {"doubts": ["CH3CHCH* has no spin in r²SCAN+rVV10, which would make the slab a stronger magnet. Its energy includes rev-vdW-DF2's change with spin less the clean slab's, of -0.01 eV.", "CH3CHCH* had the program's warning on its electronic state: unconfirmed state.", "CH3CCH* has no spin in r²SCAN+rVV10, which would make the slab a stronger magnet. Its energy includes rev-vdW-DF2's change with spin less the clean slab's, of -0.01 eV.", "CH3CCH* had the program's warning on its electronic state: unconfirmed state.", "H* has no spin in r²SCAN+rVV10, which would make the slab a stronger magnet. Its energy includes rev-vdW-DF2's change with spin less the clean slab's, of -0.03 eV.", "H* had the program's warning on its electronic state: changed order, unconfirmed state.", "The top has no spin in r²SCAN+rVV10, which would make the slab a stronger magnet. Its energy includes rev-vdW-DF2's change with spin less the clean slab's, of -0.03 eV.", "The top had the program's warning on its electronic state: unconfirmed state."]}, "run_times": ["a search for a fragment's poses with the learned potential PET-MAD (98 atoms): 726 s on 16 vCPUs (AMD EPYC).", "a search for a step's saddles with the learned potential PET-MAD (98 atoms): 1,244 s on 16 vCPUs (AMD EPYC).", "rev-vdW-DF2 search for a saddle and its ends in our DFT code, with the learned potential PET-MAD choosing the steps, 2 runs (98 atoms): 1,616 to 7,507 s each on 16 vCPUs (AMD EPYC, Intel Xeon).", "rev-vdW-DF2 relaxation of a slab in our DFT code (90 atoms): 360 s on 16 vCPUs (AMD EPYC).", "rev-vdW-DF2 single point on a slab in our DFT code, with a search for lower electronic states, 5 runs (90 to 98 atoms): 38 to 9,352 s each on 16 vCPUs (AMD EPYC, Intel Xeon).", "r²SCAN+rVV10 single point on a slab in our DFT code, with a search for lower electronic states, 2 runs (90 to 98 atoms): 334 to 612 s each on 16 vCPUs (Intel Xeon).", "optB88-vdW single point on a slab in our DFT code, with a search for lower electronic states, 2 runs (90 to 98 atoms): 889 to 1,507 s each on 16 vCPUs (AMD EPYC).", "RPBE single point on a slab in our DFT code, with a search for lower electronic states, 2 runs (90 to 98 atoms): 1,175 to 1,439 s each on 16 vCPUs (AMD EPYC, Intel Xeon).", "searches for saddles and their ends with a learned potential, and not DFT (98 atoms): 18 s on one shared H100.", "rev-vdW-DF2 force constants of an adsorbate by finite differences in our DFT code, 2 runs (98 atoms): 1,144 to 1,532 s each on 16 vCPUs (AMD EPYC, Intel Xeon)."]}